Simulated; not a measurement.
{"formula": "K2TiO3", "space_group": "Cmcm", "property": "point defect", "of": {"defect": "Ti vacancy"}, "method": {"name": "r²SCAN supercell at one k-point, searched from several starting structures in PBEsol, corrected for its size, and set against HSE06's band edges", "program": "VASP 6.6.1, with our DFT code for the band edges and the permittivity, and pydefect 0.10.1 for the correction"}, "notes": ["Charges from +2 to −4 were calculated, in a supercell of 72 atoms whose images lie 10.0 Å apart. There, at one mean-value k-point, away from Γ, VASP relaxed 57 defect structures with PBEsol, and then, with r²SCAN, the best at each charge that the defect held. A relaxation stops, often at its first step in the second functional, once it is predicted to gain under 4 meV more in the first or 8 meV in the second, and that gain is counted. One that runs out of steps may have up to 50 meV left. The size correction (after Kumagai and Oba) uses a static permittivity of 7 to 24 by axis.", "Only the nearest neighbours are listed, so longer bonds may be left out.", "The remaining notes are on the crystal's structure and ground state.", "In a wide-gap oxide of Ti, V, Nb, Ta, Mo or W, the gap in r²SCAN is typically 0 to 15% below the measured edge of absorption, by our tests."], "caution": "Some of these results are doubtful; see the notes after them.", "structure": {"cell": {"a": 10.029, "b": 6.955, "c": 5.446}, "sites": [["K", "8g", 0.1624, 0.1482, 0.25], ["Ti", "4c", 0, 0.5852, 0.25], ["O", "4c", 0, 0.8379, 0.25], ["O", "8e", 0.3737, 0, 0]], "relaxed_in": "r²SCAN", "starting_structure": "a calculated one from the Materials Project"}, "values": {"stable_charges": null, "transition_levels": null, "formation_energy_with_fermi_level_at_valence_band_top_eV": null, "formation_energy_with_fermi_level_in_mid_gap_eV": null}, "ground_state": {"method": "r²SCAN", "program": "our DFT code", "energy_above_hull_meV_per_atom": 0, "magnetic_order": "none"}, "notes_on_the_results": {"notes": ["The band edges are HSE06's, by our DFT code, 5.2 eV apart. Aligned by the mean electrostatic potential, HSE06's valence-band top lies 0.69 eV below r²SCAN's, and its conduction-band bottom 0.54 eV above r²SCAN's, whose gap is 3.96 eV with the supercell's settings. Unless it is said below, a deep level stays put while those edges move, so its depth changes by that edge's shift.", "The defect's levels aren't settled, since at a charge of +2, −2 and −4 a run didn't finish or didn't settle.", "The study goes on without counting those runs of the defect, so none of the numbers below is settled. That leaves no calculated state at a charge of −4, though one there may be stable. It may lie far lower, so any formation energy below may be far too high, and any charge beyond those that were calculated is a guess. As the Fermi level rises through the gap, the defect's charge goes from +2 to +1, then 0, then −1, then −2. (+2/+1) lies 0.19 eV above the valence-band top and 5.00 eV below the conduction-band bottom. (+1/0) lies 1.27 eV above the valence-band top and 3.93 eV below the conduction-band bottom. (0/−1) lies 2.31 eV above the valence-band top and 2.88 eV below the conduction-band bottom. (−1/−2) lies 3.24 eV above the valence-band top and 1.95 eV below the conduction-band bottom.", "At a charge of −2, one O atom nearby moves 1.1 Å, and then has 1 O at 1.51 Å, while 3 other O atoms move 0.5 to 0.8 Å. At a charge of −1, with one unpaired electron and 92% of the atoms' spin on two O, one O atom nearby moves 2.3 Å, into the empty site, and then has 1 O at 1.35 Å. At a charge of 0, one O atom nearby moves 1.9 Å, into the empty site, and then has 2 O at 1.48 Å. At a charge of +1, with one unpaired electron and 60% of the atoms' spin on two O, one O atom nearby moves 2.0 Å, into the empty site, and then has 2 O at 1.43 Å. At a charge of +2, one O atom nearby moves 2.1 Å, into the empty site, and then has 2 O at 1.44 Å.", "Formation energy, not settled: 3.84 eV with the Fermi level in mid-gap (2.67 eV at the valence-band top and −0.71 eV at the conduction-band bottom), under the conditions of growth that favour the defect most, with a chemical potential, counted from the element at 0 K, of −9.21 eV for Ti, in equilibrium with O₂ gas at 1000 K and 1 bar and solid K₄TiO₄ from the Materials Project. Under the conditions that favour it least, it costs 8.76 eV more. Where the energy is below zero, the defect would form until it had moved the Fermi level.", "At a charge of 0 the defect can capture an electron from the conduction-band bottom, which frees 2.88 eV. Its luminescence isn't settled, since with the atoms held the charge of −1 didn't stay on the defect, so these numbers are only for information. The atoms then rearrange, by 16.6 amu^½ Å in mass-weighted distance, and give 2.82 eV to phonons, so the emission peaks at 0.06 eV. Of that relaxation, 0.15 eV is the correction for the cell's size, mostly for the ions' polarisation beyond it. The motion and its forces are only those within the cell. An atom moves by 1.5 Å or more, so that distance is too long if a like site lies nearer. By the forces that set off that motion, the phonons' mean energy is 15 meV, and so the Huang–Rhys factor is 193. That makes the band 0.48 eV wide at half its height in the cold, and 0.91 eV at 300 K. The two states' parabolas cross 0.00 eV up, which is the classical barrier to capture without light. Any error in HSE06's gap passes into these energies.", "At a charge of +2, −2 and −4 at least one starting structure didn't settle, or rearranged the whole cell, and is left out. At a charge of −2 or above, the vacancy's holes can bond the anions around it in many ways. So further starting structures brought those anions together, or moved one towards the empty site. The most promising new structures, if any, were also relaxed in r²SCAN, and count where it finds them clearly lower. A still lower one isn't ruled out. That near the valence-band top, and at so high a charge, (+2/+1) may not lie in the gap at all, given the error of the correction for the cell's size."], "on_the_method": {"known_error": "This sort of defect wasn't checked systematically, but donors' levels deeper than 0.1 eV were 0.4 eV from measured ones on average, and anion vacancies' 0.6 eV; formation energies were 0.5 eV off for Schottky and Frenkel pairs, nearly all in halides, and a like calculation of neutral oxygen vacancies was 0.8 eV off."}}, "run_times": {"this_property": ["Our DFT code, r²SCAN single point (12 atoms, 75 k-points): 8 s on 4 vCPUs (AMD EPYC).", "Our DFT code, HSE06 single point with band energies (12 atoms, 36 k-points, bands at 2 k-points): 36 s on 16 vCPUs (AMD EPYC).", "Our DFT code, r²SCAN single point with band energies (12 atoms, 90 k-points, bands at 4 k-points): 8 s on 4 vCPUs (AMD EPYC).", "Our DFT code, r²SCAN DFPT Γ-point phonons, permittivity and Born charges with their ground state (12 atoms, 75 k-points, further k-points of its own for the field's response): 27 s on 16 vCPUs (AMD EPYC).", "pydefect, finite-size charge corrections, 47 runs: 2 to 4 s each on 4 vCPUs, summing to 1.8 min.", "Its runs, timed or not, include those on the perfect crystal, and any on an element, but not those behind its hull of competing phases."]}}